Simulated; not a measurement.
{"formula": "Y4RhGa3", "space_group": "Pmm2", "property": "orbital make-up of the electronic states", "method": {"name": "r²SCAN, with Löwdin's projections of the states", "program": "our DFT code", "known_error": "In our tests on 61 crystals, our DFT code and VASP agreed within 0.05 eV on a centre and 1 point on a share nine times in ten, but another choice of orbitals often changes a share by 10 to 60% of itself, and typically moves a centre by 0.1 eV, or by 0.3 for an early metal's d and 0.7 for a metal's p."}, "notes": ["Our DFT code projects the states on free atoms' orbitals, made orthogonal by Löwdin's method, and our own script averages over energy, so counts and shares are approximate.", "A shell's centre is the mean energy of the middle 80% of its filled states, over all its element's atoms, and its marks are the means around their 10% and 90% points. Its count includes its share of the bonds, so a formally empty shell has one too.", "Energies are from the Fermi level, and states are counted down to −12 eV, or −17 for Y 4d, Ga 4s and Ga 4p. A shell may have gaps between its marks, so its centre is a mean and needn't be a level. Weight in a distant band can pull a mark far out, and the centre too.", "Densities of states are of both spins, and are converged to about 5%, except beside narrow peaks and in dips. Those at the Fermi level are averaged over about 0.1 eV, so beside a steep edge they take in its tail.", "The rest of the states lies in shells that aren't named, such as most elements' outer s, or in no orbital, as between the atoms. Most metals' empty p shells aren't projected on, so their neighbours' counts and shares take in part of that weight.", "The d shell of Y is wide enough to take in part of the neighbours' states, so its weight in the filled states and at the Fermi level can be too high."], "caution": "The crystal's structure or ground state is in some doubt; see the notes after the results.", "values": {"filled_shells": {"Y 4d": {"electrons_per_atom": 1.9, "centre_eV": -1.74, "lower_mark_eV": -5.3, "upper_mark_eV": -0.2}, "Rh 4d": {"electrons_per_atom": 8.4, "centre_eV": -2.47, "lower_mark_eV": -3.3, "upper_mark_eV": -1.4}, "Ga 4s": {"electrons_per_atom": 1.1, "centre_eV": -6.39, "lower_mark_eV": -8.1, "upper_mark_eV": -3.1}, "Ga 4p": {"electrons_per_atom": 2.4, "centre_eV": -1.94, "lower_mark_eV": -4.9, "upper_mark_eV": -0.4}}, "states_at_the_fermi_level_per_eV_per_atom": 0.87, "mean_states_per_eV_per_atom_in_ranges_from_the_fermi_level": {"−1.5 to 0 eV": 0.72, "−0.3 to 0 eV": 0.77, "0 to 0.3 eV": 0.84, "0 to 1.5 eV": 0.72}, "shares_at_the_fermi_level_percent": {"Y 4d": 59, "Ga 4p": 23, "Rh 4d": 7, "Ga 4s": 1, "the rest": 10}, "states_at_the_fermi_level_per_eV_per_atom_of_its_element": {"Y 4d": 1.03, "Rh 4d": 0.45, "Ga 4s": 0.019, "Ga 4p": 0.54}}, "structure": {"cell": {"a": 4.134, "b": 4.195, "c": 10.704}, "sites": [["Y", "1a", 0, 0, 0], ["Y", "1b", 0, 0.5, 0.4831], ["Y", "1c", 0.5, 0, 0.7064], ["Y", "1d", 0.5, 0.5, 0.2109], ["Rh", "1a", 0, 0, 0.2744], ["Ga", "1b", 0, 0.5, 0.7744], ["Ga", "1c", 0.5, 0, 0.4195], ["Ga", "1d", 0.5, 0.5, 0.922]], "relaxed_in": "r²SCAN", "starting_structure": "a calculated one from the Alexandria database"}, "ground_state": {"method": "r²SCAN", "program": "our DFT code", "energy_above_hull_meV_per_atom": 39, "magnetic_order": "ferromagnetic", "kind_of_order_is_decided_in_this_method": false}, "notes_on_the_results": {"notes": ["Within 1.5 eV of the Fermi level the density of states, per eV and atom and averaged over about 0.1 eV, is highest (0.88) at +0.05 eV. Within 1.5 eV of the Fermi level it is lowest (0.59) at −1.05 eV.", "The remaining notes are on the crystal's structure and ground state.", "The magnetic order is undecided, since the lowest states are too close to rank with confidence. DFT often gives a metal weak moments that the real one lacks, so this one's may not be real."]}, "run_times": {"this_property": ["Our DFT code, r²SCAN single point with density of states, 2 runs (8 atoms, 1,536-point k-mesh for the density of states, spin-polarised): 90 s (324 k-points) and 2.6 min (845 k-points) on 16 vCPUs (AMD EPYC)."]}}